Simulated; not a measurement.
{"formula": "Ag2HfF6", "space_group": "P2_1/c", "property": "relaxed structure and formation energy", "method": {"name": "r²SCAN", "program": "dft", "known_error": "On oxides and halides in our tests, it missed measured formation enthalpies by 0.07 eV per atom and volumes by 1% on average. Its competing phases and elements may have used any of our builds. Put on one zero, their energies agreed within 0.13 meV per atom in nine of ten, but about one magnetic run in fifty ended in another state."}, "notes": ["The values with spin–orbit coupling rest on a further run, with no atom moved. All the others leave it out.", "The hull is built from a list of measured and predicted phases of these elements, in the same method. Most of those were relaxed by a learned potential and then loosely by DFT, which in a few left the potential's cell as it was.", "In our tests the cohesive energies of 22 transition metals missed by 0.4 eV per atom on average, and a compound carries its elements' errors in proportion.", "A label such as F1 counts that element's sites, in the structure's order.", "The formation energy is relative to fcc Ag, hcp Hf and F₂ molecules.", "r²SCAN puts Cu's and Ag's filled d levels too high, so such a compound's gap is typically 1 to 2 eV too narrow, and can close."], "caution": "Some of these results are doubtful; see the notes after them.", "values": {"formation_energy_eV_per_atom": -2.739, "energy_above_hull_meV_per_atom": 74, "cohesive_energy_eV_per_atom": 4.67, "band_gap_eV": 2.88, "gap_is_direct": false, "least_direct_gap_eV": 2.91, "density_g_per_cm3": 5.56, "volume_Å3_per_atom": 16.86, "magnetic_order": "none", "formation_energy_with_spin_orbit_eV_per_atom": -2.735, "band_gap_with_spin_orbit_eV": 2.79, "least_direct_gap_with_spin_orbit_eV": 2.82, "dimensions_of_bonding": 3, "is_polar": false, "nearest_neighbours_Å": {"Hf–F": 2.0, "Ag–F": 2.39}, "neighbours": {"Ag": "7 F at 2.39 to 2.73 Å", "Hf": "6 F (2 at 2.00 and 4 at 2.01 Å) [HfF₆ octahedron, angles 87 to 93°]", "F1": "1 Hf at 2.00 Å and 2 Ag at 2.46 and 2.49 Å", "F2": "1 Hf at 2.01 Å and 2 Ag at 2.39 and 2.51 Å", "F3": "1 Hf at 2.01 Å and 3 Ag (1 at 2.56, 1 at 2.66 and 1 at 2.73 Å)"}, "shortest_distances_of_other_pairs_Å": {"Ag–Hf": 3.52, "Ag–Ag": 3.8}, "lowest_mixture_of_other_formulas": [{"formula": "Ag7Hf6F31", "space_group": "R-3", "share_of_atoms": 0.815, "formation_energy_eV_per_atom": -3.18, "structure_is_by_analogy": true}, {"formula": "AgF", "space_group": "P6_3/mmc", "share_of_atoms": 0.185, "formation_energy_eV_per_atom": -1.159, "structure_is_from": "our own calculations"}], "energy_above_that_mixture_meV_per_atom": 66}, "structure": {"cell": {"a": 5.906, "b": 6.04, "c": 9.675, "beta": 118.43}, "sites": [["Ag", "4e", 0.322, 0.0718, 0.7688], ["Hf", "2a", 0, 0, 0], ["F", "4e", 0.0385, 0.1036, 0.2067], ["F", "4e", 0.2427, 0.7478, 0.1069], ["F", "4e", 0.3122, 0.1788, 0.04]], "relaxed_in": "r²SCAN", "before_relaxation": {"source": "a calculated one from the Open Quantum Materials Database", "space_group": "P2_1/c", "cell": {"a": 5.413, "b": 5.909, "c": 9.068, "beta": 118.58}, "sites": [["Ag", "4e", 0.3075, 0.0722, 0.7449], ["Hf", "2a", 0, 0, 0], ["F", "4e", 0.1227, 0.0365, 0.2449], ["F", "4e", 0.2252, 0.7155, 0.0513], ["F", "4e", 0.3402, 0.1768, 0.0325]]}}, "notes_on_the_results": {"notes": ["DFT reaches this structure both by itself and after a learned potential has taken the relaxation's first steps. No distortion of lower symmetry was looked for, except any that an order of spins or orbitals brings, so the crystal may be unstable against one.", "The crystal's relaxation moved far from the starting structure.", "Through its 7 F, Ag shares edges with 3 Ag and 3 Hf, and corners with 4 Ag and 1 Hf. Through its 6 F, Hf shares edges with 6 Ag, and corners with 2 Ag.", "The crystal lies 74 meV per atom above another structure of this formula, one built by analogy with a form of K₂HfF₆, in space group C2/c. That structure has a formation energy of −2.814 eV per atom and 13.0 Å³ per atom, and is listed with 18 atoms in its primitive cell. On its own mesh of k-points, that structure's gap is 2.6 eV in r²SCAN.", "The AgF in the mixture lies 20 meV per atom below a measured form, which is in space group Fm-3m (COD 9008598).", "No moments survive from a start with parallel spins.", "The band gap is indirect, from a point near k = (0.33, 0, −0.33) to Γ. The least direct gap lies at Γ. Here k is in the reciprocal axes of the conventional cell."]}, "run_times": {"relaxation_and_ground_state": ["The learned potential PET-MAD, first guess at the structure, which DFT may not use (18 atoms): 15 s on 4 vCPUs (Intel Xeon).", "r²SCAN single point, 3 runs (18 atoms): from 11 s (24 k-points) to 51 s (36 k-points, spin-polarised) on 4 vCPUs (Intel Xeon), summing to 85 s.", "r²SCAN single point (18 atoms, 120 k-points): 10 s on 16 vCPUs (Intel Xeon).", "r²SCAN relaxation, 2 runs (18 atoms): 8 s (24 k-points, 2 steps) and 11 s (36 k-points, 6 steps) on 16 vCPUs (Intel Xeon).", "r²SCAN relaxation (18 atoms, 24 k-points, 7 steps): 22 s on 4 vCPUs (Intel Xeon).", "r²SCAN single point with band energies (18 atoms, 36 k-points, bands at 92 k-points): 10 s on 16 vCPUs (Intel Xeon).", "r²SCAN single point with band energies (18 atoms, 36 k-points, bands at 16 k-points): 23 s on 4 vCPUs (Intel Xeon).", "r²SCAN+SOC single point with band energies (18 atoms, 24 k-points, bands at 15 k-points): 45 s on 16 vCPUs (Intel Xeon).", "Together these used 32 vCPU-minutes."]}}